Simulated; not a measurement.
{"formula": "C9H6BrNO2", "space_group": "P2_1/c", "property": "refractive index and optical absorption", "method": {"name": "r²SCAN+rVV10 by independent particles, moved to HSE06's gap, without excitons, local fields, phonons or spin–orbit coupling", "program": "dft", "known_error": "In our tests on three crystals of molecules or rare-gas atoms the refractive index was 6 to 9% too high, partly because their relaxed cells are denser than the measured ones."}, "notes": ["Local fields, which are strong in a molecule or a molecular ion, would lower the index most along its bonds, and can halve the birefringence, though they hardly changed a carbonate's.", "The onsets rest on HSE06's gap, which is too narrow in such crystals, and leave out excitons, which lower a real edge and so take back much of that error, or reverse it. In our two tests, that gap lay 0.3 and 0.4 eV above the measured edge of absorption.", "The remaining notes are on the crystal's structure and ground state.", "In a crystal of molecules, the gap in r²SCAN+rVV10 was typically 35 to 45% narrower than by G₀W₀ in our tests."], "values": {"refractive_index_at_long_wavelengths": 1.84, "electronic_permittivity": 3.39, "refractive_index_at_589_nm": 1.91, "refractive_index_at_589_nm_by_polarisation": {"at 4° from a": 1.54, "along b": 2.0, "nearly perpendicular to the ab plane": 2.14}, "birefringence_at_long_wavelengths": 0.52, "birefringence_at_589_nm": 0.601, "abbe_number": 16, "onset_of_direct_absorption_at_1_per_μm_eV": 3.89, "onset_above_band_gap_eV": 0.02, "onset_of_direct_absorption_at_10_per_μm_eV": 3.98, "direct_absorption_at_589_nm_per_μm": 0, "efficiency_of_an_ideal_solar_cell_0.5_μm_thick_by_direct_absorption_percent": 0.1}, "structure": {"cell": {"a": 6.938, "b": 11.59, "c": 11.146, "beta": 110.43}, "sites": [["C", "4e", 0.093, 0.0483, 0.1746], ["C", "4e", 0.1319, 0.1957, 0.3425], ["C", "4e", 0.1481, 0.083, 0.3056], ["C", "4e", 0.2167, 0.0145, 0.4205], ["C", "4e", 0.2411, 0.0925, 0.5224], ["C", "4e", 0.2562, 0.6024, 0.9487], ["C", "4e", 0.3059, 0.0589, 0.65], ["C", "4e", 0.3166, 0.6385, 0.0751], ["C", "4e", 0.3412, 0.5578, 0.1727], ["H", "4e", 0.0577, 0.5792, 0.5604], ["H", "4e", 0.0765, 0.229, 0.7838], ["H", "4e", 0.1709, 0.2291, 0.0217], ["H", "4e", 0.2405, 0.6649, 0.8737], ["H", "4e", 0.3277, 0.1202, 0.7268], ["H", "4e", 0.345, 0.7291, 0.0987], ["O", "4e", 0.0344, 0.1179, 0.0836], ["O", "4e", 0.1054, 0.5635, 0.6557], ["N", "4e", 0.1896, 0.2012, 0.4712], ["Br", "4e", 0.4266, 0.61, 0.3453]], "relaxed_in": "r²SCAN+rVV10", "starting_structure": "a measured one from the Crystallography Open Database"}, "ground_state": {"method": "r²SCAN+rVV10", "program": "dft", "energy_above_hull_meV_per_atom": 238, "magnetic_order": "none"}, "notes_on_the_results": {"notes": ["Every transition is moved up by 0.70 eV, which makes the least direct gap 3.88 eV, as in HSE06. That is also its band gap, to within 0.02 eV.", "The transition across r²SCAN+rVV10's least direct gap, at Γ, is forbidden or nearly so: its Kane energy 2|p|²/m is under 0.01 eV. The first transition at that point whose mean Kane energy is 1 eV or more lies 0.36 eV higher. But absorption is strong just above that gap, so the transition across the least direct gap doesn't describe the edge.", "Some polarisation reaches 1 per μm at 3.88 eV, and at 3.96 eV all of them do, a spread of 0.08 eV. The first polarisation lies along b and the last nearly perpendicular to the bc plane, 90° apart.", "Up to 11 eV, the mean ε₂, smoothed by 0.1 eV, has 6 peaks, of which the lowest in energy and the most prominent are 3.2 at 4.2 eV, 4.0 at 4.8 eV, 3.2 at 5.6 eV and 2.1 at 7.3 eV.", "The remaining notes are on the crystal's structure and ground state.", "Its volume ends 7% smaller than in the measured structure from which it began. The calculation leaves out thermal and zero-point expansion."]}, "run_times": {"this_property": ["HSE06 single point with band energies (76 atoms, 6 k-points, bands at 8 k-points): 34 s on 32 vCPUs (Intel Xeon).", "r²SCAN+rVV10 single point with independent-particle optics (76 atoms, 24 k-points, 327 bands, k·p interpolation between the k-points): 78 s on 16 vCPUs (Intel Xeon).", "r²SCAN+rVV10 single point with independent-particle optics (76 atoms, 24 k-points, 1 k-point for the optics, 109 empty bands): 46 s on 16 vCPUs (Intel Xeon).", "Together these used 51 vCPU-minutes."]}}